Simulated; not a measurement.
{"series": "On ZnF₂(110) with one added ZnF₂ unit, one Zn atom takes one Br after another", "what_changes": "their number", "about": "These values are gathered from the members' own records, and the series may have further members that aren't given here. A pair of members is compared in the methods that have both. The methods disagree on it if two put it in opposite orders, each by more than any stated margin, and it's otherwise too close to tell if one is within that margin. Signs are counted likewise. A percentage is null where the mean size is within the margin. Agreement between methods doesn't show that they're right.", "quantities": [{"quantity": "the energy to take up the last ligand from its acid, in eV", "methods_and_checks": ["A model of a step in thermal atomic layer etching. Materials and reagents are varied systematically, so this pair needn't be a known or workable etch. Each value is the energy of its equation's right side less the left, so a large positive one is a very unfavourable step. What isn't in square brackets is a gas. Each gas is the one written molecule, though some would condense or form dimers, as those of Al and Ga do strongly. Plane-wave PAW DFT, with no zero-point terms. Learned potentials proposed the structures, r²SCAN+rVV10 converged them, and any other method is a single point on those. RPBE has no dispersion term, so can put a state that dispersion binds, as it does a large adsorbed molecule, far too high. This sort missed our check against the temperatures at which chlorosilanes and TiCl₄ begin to etch fluoride powders, which tests only an order. Over 17 cases, the energy of an atom's whole removal from one flat face in r²SCAN+rVV10 put 28 of 38 like pairs (74%) in the measured order, where the mark was 75% and chance gives 50%. Those cases rest on seven slabs, and no other ligand or sort of surface was tested. With two or more ligands on the atom, one search alone can miss a far lower form. "], "members": [{"member": "1", "note": "[surface] + HBr → [Zn with 1 Br] + HF.", "r²SCAN+rVV10": -0.56, "HSE06-D3(BJ)": -0.73, "rev-vdW-DF2": -0.59, "RPBE": -0.47, "ωB97M-V": -0.58}, {"member": "2", "note": "[Zn with 1 Br] + HBr → [Zn with 2 Br] + HF.", "r²SCAN+rVV10": -0.42, "HSE06-D3(BJ)": -0.6, "rev-vdW-DF2": -0.45, "RPBE": -0.3, "ωB97M-V": -0.46}], "agreement": {"margin": 0.03, "all methods but RPBE": {"on_each_member's_sign": {"agree": 2, "disagree": 0}, "on_each_pair's_order": {"agree": 1, "disagree": 0}}, "all methods": {"on_each_member's_sign": {"agree": 2, "disagree": 0}, "on_each_pair's_order": {"agree": 1, "disagree": 0}}, "HSE06-D3(BJ) against r²SCAN+rVV10": {"on_each_member's_sign": {"agree": 2, "disagree": 0}, "on_each_pair's_order": {"agree": 1, "disagree": 0}, "mean_difference": -0.175, "mean_absolute_difference_as_percent_of_the_mean_size": 35.7, "mean_absolute_difference_in_changes_between_members_as_percent_of_their_mean_size": 7.1}, "rev-vdW-DF2 against r²SCAN+rVV10": {"on_each_member's_sign": {"agree": 2, "disagree": 0}, "on_each_pair's_order": {"agree": 1, "disagree": 0}, "mean_difference": -0.03, "mean_absolute_difference_as_percent_of_the_mean_size": 6.1, "mean_absolute_difference_in_changes_between_members_as_percent_of_their_mean_size": 0.0}, "ωB97M-V against r²SCAN+rVV10": {"on_each_member's_sign": {"agree": 2, "disagree": 0}, "on_each_pair's_order": {"agree": 1, "disagree": 0}, "mean_difference": -0.03, "mean_absolute_difference_as_percent_of_the_mean_size": 6.1, "mean_absolute_difference_in_changes_between_members_as_percent_of_their_mean_size": 14.3}, "RPBE against r²SCAN+rVV10": {"on_each_member's_sign": {"agree": 2, "disagree": 0}, "on_each_pair's_order": {"agree": 1, "disagree": 0}, "mean_difference": 0.105, "mean_absolute_difference_as_percent_of_the_mean_size": 21.4, "mean_absolute_difference_in_changes_between_members_as_percent_of_their_mean_size": 21.4}}}, {"quantity": "the energy for the atom to leave with its ligands, in eV", "methods_and_checks": ["A model of a step in thermal atomic layer etching. Materials and reagents are varied systematically, so this pair needn't be a known or workable etch. Each value is the energy of its equation's right side less the left, so a large positive one is a very unfavourable step. What isn't in square brackets is a gas. Each gas is the one written molecule, though some would condense or form dimers, as those of Al and Ga do strongly. Plane-wave PAW DFT, with no zero-point terms. Learned potentials proposed the structures, r²SCAN+rVV10 converged them, and any other method is a single point on those. RPBE has no dispersion term, so can put a state that dispersion binds, as it does a large adsorbed molecule, far too high. This sort missed our check against the temperatures at which chlorosilanes and TiCl₄ begin to etch fluoride powders, which tests only an order. Over 17 cases, the energy of an atom's whole removal from one flat face in r²SCAN+rVV10 put 28 of 38 like pairs (74%) in the measured order, where the mark was 75% and chance gives 50%. Those cases rest on seven slabs, and no other ligand or sort of surface was tested. With two or more ligands on the atom, one search alone can miss a far lower form. "], "members": [{"member": "1", "note": "[Zn with 1 Br] → [vacancy] + ZnFBr.", "r²SCAN+rVV10": 2.29, "HSE06-D3(BJ)": 1.96, "rev-vdW-DF2": 1.6, "RPBE": 0.4, "ωB97M-V": 2.12}, {"member": "2", "note": "[Zn with 2 Br] → [vacancy] + ZnBr₂.", "r²SCAN+rVV10": 1.9, "HSE06-D3(BJ)": 1.65, "rev-vdW-DF2": 1.29, "RPBE": -0.05, "ωB97M-V": 1.74}], "agreement": {"margin": 0.03, "all methods but RPBE": {"on_each_member's_sign": {"agree": 2, "disagree": 0}, "on_each_pair's_order": {"agree": 1, "disagree": 0}}, "all methods": {"on_each_member's_sign": {"agree": 1, "disagree": 1}, "on_each_pair's_order": {"agree": 1, "disagree": 0}}, "HSE06-D3(BJ) against r²SCAN+rVV10": {"on_each_member's_sign": {"agree": 2, "disagree": 0}, "on_each_pair's_order": {"agree": 1, "disagree": 0}, "mean_difference": -0.29, "mean_absolute_difference_as_percent_of_the_mean_size": 13.8, "mean_absolute_difference_in_changes_between_members_as_percent_of_their_mean_size": 20.5}, "rev-vdW-DF2 against r²SCAN+rVV10": {"on_each_member's_sign": {"agree": 2, "disagree": 0}, "on_each_pair's_order": {"agree": 1, "disagree": 0}, "mean_difference": -0.65, "mean_absolute_difference_as_percent_of_the_mean_size": 31.0, "mean_absolute_difference_in_changes_between_members_as_percent_of_their_mean_size": 20.5}, "ωB97M-V against r²SCAN+rVV10": {"on_each_member's_sign": {"agree": 2, "disagree": 0}, "on_each_pair's_order": {"agree": 1, "disagree": 0}, "mean_difference": -0.165, "mean_absolute_difference_as_percent_of_the_mean_size": 7.9, "mean_absolute_difference_in_changes_between_members_as_percent_of_their_mean_size": 2.6}, "RPBE against r²SCAN+rVV10": {"on_each_member's_sign": {"agree": 1, "disagree": 1}, "on_each_pair's_order": {"agree": 1, "disagree": 0}, "mean_difference": -1.92, "mean_absolute_difference_as_percent_of_the_mean_size": 91.6, "mean_absolute_difference_in_changes_between_members_as_percent_of_their_mean_size": 15.4}}}, {"quantity": "the energy of the whole removal from this site, in eV", "methods_and_checks": ["A model of a step in thermal atomic layer etching. Materials and reagents are varied systematically, so this pair needn't be a known or workable etch. Each value is the energy of its equation's right side less the left, so a large positive one is a very unfavourable step. What isn't in square brackets is a gas. Each gas is the one written molecule, though some would condense or form dimers, as those of Al and Ga do strongly. Plane-wave PAW DFT, with no zero-point terms. Learned potentials proposed the structures, r²SCAN+rVV10 converged them, and any other method is a single point on those. RPBE has no dispersion term, so can put a state that dispersion binds, as it does a large adsorbed molecule, far too high. This sort missed our check against the temperatures at which chlorosilanes and TiCl₄ begin to etch fluoride powders, which tests only an order. Over 17 cases, the energy of an atom's whole removal from one flat face in r²SCAN+rVV10 put 28 of 38 like pairs (74%) in the measured order, where the mark was 75% and chance gives 50%. Those cases rest on seven slabs, and no other ligand or sort of surface was tested. With two or more ligands on the atom, one search alone can miss a far lower form. "], "members": [{"member": "1", "note": "[surface] + HBr → [vacancy] + ZnFBr + HF.", "r²SCAN+rVV10": 1.72, "HSE06-D3(BJ)": 1.23, "rev-vdW-DF2": 1.01, "RPBE": -0.07, "ωB97M-V": 1.54}, {"member": "2", "note": "[surface] + 2 HBr → [vacancy] + ZnBr₂ + 2 HF.", "r²SCAN+rVV10": 0.91, "HSE06-D3(BJ)": 0.33, "rev-vdW-DF2": 0.25, "RPBE": -0.83, "ωB97M-V": 0.7}], "agreement": {"margin": 0.03, "all methods but RPBE": {"on_each_member's_sign": {"agree": 2, "disagree": 0}, "on_each_pair's_order": {"agree": 1, "disagree": 0}}, "all methods": {"on_each_member's_sign": {"agree": 0, "disagree": 2}, "on_each_pair's_order": {"agree": 1, "disagree": 0}}, "HSE06-D3(BJ) against r²SCAN+rVV10": {"on_each_member's_sign": {"agree": 2, "disagree": 0}, "on_each_pair's_order": {"agree": 1, "disagree": 0}, "mean_difference": -0.535, "mean_absolute_difference_as_percent_of_the_mean_size": 40.7, "mean_absolute_difference_in_changes_between_members_as_percent_of_their_mean_size": 11.1}, "rev-vdW-DF2 against r²SCAN+rVV10": {"on_each_member's_sign": {"agree": 2, "disagree": 0}, "on_each_pair's_order": {"agree": 1, "disagree": 0}, "mean_difference": -0.685, "mean_absolute_difference_as_percent_of_the_mean_size": 52.1, "mean_absolute_difference_in_changes_between_members_as_percent_of_their_mean_size": 6.2}, "ωB97M-V against r²SCAN+rVV10": {"on_each_member's_sign": {"agree": 2, "disagree": 0}, "on_each_pair's_order": {"agree": 1, "disagree": 0}, "mean_difference": -0.195, "mean_absolute_difference_as_percent_of_the_mean_size": 14.8, "mean_absolute_difference_in_changes_between_members_as_percent_of_their_mean_size": 3.7}, "RPBE against r²SCAN+rVV10": {"on_each_member's_sign": {"agree": 0, "disagree": 2}, "on_each_pair's_order": {"agree": 1, "disagree": 0}, "mean_difference": -1.77, "mean_absolute_difference_as_percent_of_the_mean_size": 134.2, "mean_absolute_difference_in_changes_between_members_as_percent_of_their_mean_size": 6.2}}}, {"quantity": "the energy of the whole removal from the bulk crystal, in eV", "methods_and_checks": ["A model of a step in thermal atomic layer etching. Materials and reagents are varied systematically, so this pair needn't be a known or workable etch. Each value is the energy of its equation's right side less the left, so a large positive one is a very unfavourable step. What isn't in square brackets is a gas. Each gas is the one written molecule, though some would condense or form dimers, as those of Al and Ga do strongly. Plane-wave PAW DFT, with no zero-point terms. Learned potentials proposed the structures, r²SCAN+rVV10 converged them, and any other method is a single point on those. RPBE has no dispersion term, so can put a state that dispersion binds, as it does a large adsorbed molecule, far too high. This sort missed our check against the temperatures at which chlorosilanes and TiCl₄ begin to etch fluoride powders, which tests only an order. Over 17 cases, the energy of an atom's whole removal from one flat face in r²SCAN+rVV10 put 28 of 38 like pairs (74%) in the measured order, where the mark was 75% and chance gives 50%. Those cases rest on seven slabs, and no other ligand or sort of surface was tested. With two or more ligands on the atom, one search alone can miss a far lower form. "], "members": [{"member": "1", "note": "[Zn's share of the crystal] + HBr → ZnFBr + HF.", "r²SCAN+rVV10": 2.01, "HSE06-D3(BJ)": 1.66, "rev-vdW-DF2": 1.39, "RPBE": 0.48, "ωB97M-V": 1.86}, {"member": "2", "note": "[Zn's share of the crystal] + 2 HBr → ZnBr₂ + 2 HF.", "r²SCAN+rVV10": 1.2, "HSE06-D3(BJ)": 0.75, "rev-vdW-DF2": 0.64, "RPBE": -0.28, "ωB97M-V": 1.02}], "agreement": {"margin": 0.03, "all methods but RPBE": {"on_each_member's_sign": {"agree": 2, "disagree": 0}, "on_each_pair's_order": {"agree": 1, "disagree": 0}}, "all methods": {"on_each_member's_sign": {"agree": 1, "disagree": 1}, "on_each_pair's_order": {"agree": 1, "disagree": 0}}, "HSE06-D3(BJ) against r²SCAN+rVV10": {"on_each_member's_sign": {"agree": 2, "disagree": 0}, "on_each_pair's_order": {"agree": 1, "disagree": 0}, "mean_difference": -0.4, "mean_absolute_difference_as_percent_of_the_mean_size": 24.9, "mean_absolute_difference_in_changes_between_members_as_percent_of_their_mean_size": 12.3}, "rev-vdW-DF2 against r²SCAN+rVV10": {"on_each_member's_sign": {"agree": 2, "disagree": 0}, "on_each_pair's_order": {"agree": 1, "disagree": 0}, "mean_difference": -0.59, "mean_absolute_difference_as_percent_of_the_mean_size": 36.8, "mean_absolute_difference_in_changes_between_members_as_percent_of_their_mean_size": 7.4}, "ωB97M-V against r²SCAN+rVV10": {"on_each_member's_sign": {"agree": 2, "disagree": 0}, "on_each_pair's_order": {"agree": 1, "disagree": 0}, "mean_difference": -0.165, "mean_absolute_difference_as_percent_of_the_mean_size": 10.3, "mean_absolute_difference_in_changes_between_members_as_percent_of_their_mean_size": 3.7}, "RPBE against r²SCAN+rVV10": {"on_each_member's_sign": {"agree": 1, "disagree": 1}, "on_each_pair's_order": {"agree": 1, "disagree": 0}, "mean_difference": -1.5, "mean_absolute_difference_as_percent_of_the_mean_size": 93.8, "mean_absolute_difference_in_changes_between_members_as_percent_of_their_mean_size": 6.2}}}, {"quantity": "the energy to take up the last ligand from another reagent, in eV", "methods_and_checks": ["A model of a step in thermal atomic layer etching. Materials and reagents are varied systematically, so this pair needn't be a known or workable etch. Each value is the energy of its equation's right side less the left, so a large positive one is a very unfavourable step. What isn't in square brackets is a gas. Each gas is the one written molecule, though some would condense or form dimers, as those of Al and Ga do strongly. Plane-wave PAW DFT, with no zero-point terms. Learned potentials proposed the structures, r²SCAN+rVV10 converged them, and any other method is a single point on those. RPBE has no dispersion term, so can put a state that dispersion binds, as it does a large adsorbed molecule, far too high. This sort missed our check against the temperatures at which chlorosilanes and TiCl₄ begin to etch fluoride powders, which tests only an order. Over 17 cases, the energy of an atom's whole removal from one flat face in r²SCAN+rVV10 put 28 of 38 like pairs (74%) in the measured order, where the mark was 75% and chance gives 50%. Those cases rest on seven slabs, and no other ligand or sort of surface was tested. With two or more ligands on the atom, one search alone can miss a far lower form. "], "members": [{"member": "1", "note": "[surface] + SiBr₄ → [Zn with 1 Br] + SiFBr₃.", "r²SCAN+rVV10": -1.11, "HSE06-D3(BJ)": -1.13, "rev-vdW-DF2": -1.07, "RPBE": -0.93, "ωB97M-V": -1.12}, {"member": "2", "note": "[Zn with 1 Br] + SiBr₄ → [Zn with 2 Br] + SiFBr₃.", "r²SCAN+rVV10": -0.97, "HSE06-D3(BJ)": -1.01, "rev-vdW-DF2": -0.93, "RPBE": -0.76, "ωB97M-V": -0.99}], "agreement": {"margin": 0.03, "all methods but RPBE": {"on_each_member's_sign": {"agree": 2, "disagree": 0}, "on_each_pair's_order": {"agree": 1, "disagree": 0}}, "all methods": {"on_each_member's_sign": {"agree": 2, "disagree": 0}, "on_each_pair's_order": {"agree": 1, "disagree": 0}}, "HSE06-D3(BJ) against r²SCAN+rVV10": {"on_each_member's_sign": {"agree": 2, "disagree": 0}, "on_each_pair's_order": {"agree": 1, "disagree": 0}, "mean_difference": -0.03, "mean_absolute_difference_as_percent_of_the_mean_size": 2.9, "mean_absolute_difference_in_changes_between_members_as_percent_of_their_mean_size": 14.3}, "rev-vdW-DF2 against r²SCAN+rVV10": {"on_each_member's_sign": {"agree": 2, "disagree": 0}, "on_each_pair's_order": {"agree": 1, "disagree": 0}, "mean_difference": 0.04, "mean_absolute_difference_as_percent_of_the_mean_size": 3.8, "mean_absolute_difference_in_changes_between_members_as_percent_of_their_mean_size": 0.0}, "ωB97M-V against r²SCAN+rVV10": {"on_each_member's_sign": {"agree": 2, "disagree": 0}, "on_each_pair's_order": {"agree": 1, "disagree": 0}, "mean_difference": -0.015, "mean_absolute_difference_as_percent_of_the_mean_size": 1.4, "mean_absolute_difference_in_changes_between_members_as_percent_of_their_mean_size": 7.1}, "RPBE against r²SCAN+rVV10": {"on_each_member's_sign": {"agree": 2, "disagree": 0}, "on_each_pair's_order": {"agree": 1, "disagree": 0}, "mean_difference": 0.195, "mean_absolute_difference_as_percent_of_the_mean_size": 18.8, "mean_absolute_difference_in_changes_between_members_as_percent_of_their_mean_size": 21.4}}}, {"quantity": "the energy of the whole removal from this site by that reagent, in eV", "methods_and_checks": ["A model of a step in thermal atomic layer etching. Materials and reagents are varied systematically, so this pair needn't be a known or workable etch. Each value is the energy of its equation's right side less the left, so a large positive one is a very unfavourable step. What isn't in square brackets is a gas. Each gas is the one written molecule, though some would condense or form dimers, as those of Al and Ga do strongly. Plane-wave PAW DFT, with no zero-point terms. Learned potentials proposed the structures, r²SCAN+rVV10 converged them, and any other method is a single point on those. RPBE has no dispersion term, so can put a state that dispersion binds, as it does a large adsorbed molecule, far too high. This sort missed our check against the temperatures at which chlorosilanes and TiCl₄ begin to etch fluoride powders, which tests only an order. Over 17 cases, the energy of an atom's whole removal from one flat face in r²SCAN+rVV10 put 28 of 38 like pairs (74%) in the measured order, where the mark was 75% and chance gives 50%. Those cases rest on seven slabs, and no other ligand or sort of surface was tested. With two or more ligands on the atom, one search alone can miss a far lower form. "], "members": [{"member": "1", "note": "[surface] + SiBr₄ → [vacancy] + ZnFBr + SiFBr₃.", "r²SCAN+rVV10": 1.17, "HSE06-D3(BJ)": 0.83, "rev-vdW-DF2": 0.53, "RPBE": -0.53, "ωB97M-V": 1.0}, {"member": "2", "note": "[surface] + 2 SiBr₄ → [vacancy] + ZnBr₂ + 2 SiFBr₃.", "r²SCAN+rVV10": -0.19, "HSE06-D3(BJ)": -0.48, "rev-vdW-DF2": -0.71, "RPBE": -1.75, "ωB97M-V": -0.37}], "agreement": {"margin": 0.03, "all methods but RPBE": {"on_each_member's_sign": {"agree": 2, "disagree": 0}, "on_each_pair's_order": {"agree": 1, "disagree": 0}}, "all methods": {"on_each_member's_sign": {"agree": 1, "disagree": 1}, "on_each_pair's_order": {"agree": 1, "disagree": 0}}, "HSE06-D3(BJ) against r²SCAN+rVV10": {"on_each_member's_sign": {"agree": 2, "disagree": 0}, "on_each_pair's_order": {"agree": 1, "disagree": 0}, "mean_difference": -0.315, "mean_absolute_difference_as_percent_of_the_mean_size": 46.3, "mean_absolute_difference_in_changes_between_members_as_percent_of_their_mean_size": 3.7}, "rev-vdW-DF2 against r²SCAN+rVV10": {"on_each_member's_sign": {"agree": 2, "disagree": 0}, "on_each_pair's_order": {"agree": 1, "disagree": 0}, "mean_difference": -0.58, "mean_absolute_difference_as_percent_of_the_mean_size": 85.3, "mean_absolute_difference_in_changes_between_members_as_percent_of_their_mean_size": 8.8}, "ωB97M-V against r²SCAN+rVV10": {"on_each_member's_sign": {"agree": 2, "disagree": 0}, "on_each_pair's_order": {"agree": 1, "disagree": 0}, "mean_difference": -0.175, "mean_absolute_difference_as_percent_of_the_mean_size": 25.7, "mean_absolute_difference_in_changes_between_members_as_percent_of_their_mean_size": 0.7}, "RPBE against r²SCAN+rVV10": {"on_each_member's_sign": {"agree": 1, "disagree": 1}, "on_each_pair's_order": {"agree": 1, "disagree": 0}, "mean_difference": -1.63, "mean_absolute_difference_as_percent_of_the_mean_size": 239.7, "mean_absolute_difference_in_changes_between_members_as_percent_of_their_mean_size": 10.3}}}]}